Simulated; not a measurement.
{"formula": "MgNi2In", "space_group": "Fm-3m", "property": "surface energy and work function", "of": {"face": "(1 1 1)", "termination": "half a plane of Mg, with Ni at 0.88 Å beneath it as cut"}, "method": {"name": "r²SCAN on a slab", "program": "dft", "known_error": "In our r²SCAN tests, work functions were 0.2 eV too low on average and up to 0.7 (37 faces of 16 crystals), and five elements' mean surface energies within 21% of measurement; compounds' are untested."}, "notes": ["The slab has no spin, so any moment that Ni would take up at the face is left out.", "The surface stress is rough: in our test on one face of a metal, it went from 0.8 to 1.9 N/m with the mesh and the thickness.", "The cut leaves half of one plane on each side, and a face that ends in a whole plane can have very different values.", "The cut breaks 24.7 Mg–Ni (2.65 Å), 18.5 Mg–In (3.06 Å), 18.5 Ni–Ni (3.06 Å) and 12.3 Ni–In (2.65 Å) bonds per nm², for the two new faces together.", "The slab is bare and stoichiometric. A learned potential (PET-OMat) chose its cut and starting positions, from which r²SCAN relaxed it. A reconstruction may have been missed, and no other thickness was tried."], "values": {"surface_energy_J_per_m2": 1.56, "work_function_eV": 3.57, "tensile_surface_stress_averaged_over_directions_N_per_m": 0.9, "outer_atoms_move_out_from_slab_middle_A": {"Mg": -0.08}}, "structure": {"cell": {"a": 6.118}, "sites": [["Mg", "4a", 0, 0, 0], ["Ni", "8c", 0.25, 0.25, 0.25], ["In", "4b", 0.5, 0.5, 0.5]], "relaxed_in": "r²SCAN", "starting_structure": "a calculated one from the Materials Project", "slab": {"atoms": 32, "thickness_A": 14.1, "surface_cell": {"a": 4.33, "b": 7.49, "gamma": 90.0}}}, "ground_state": {"method": "r²SCAN", "program": "dft", "energy_above_hull_meV_per_atom": 15, "magnetic_order": "none"}, "notes_on_the_results": {"notes": ["Another cut of this face gives 1.51 J/m², as the mean of its two sides."]}, "run_times": {"this_property": ["The learned potential PET-OMat, first guess at the structure, which DFT may not use (4 atoms): 10 s on 4 vCPUs (Intel Xeon).", "The learned potential PET-OMat, screening and relaxations of candidate slabs, 3 runs (at most 112 atoms): from 18 s (1 face) to 75 s (8 faces) on 16 vCPUs (Intel Xeon), summing to 1.9 min.", "r²SCAN relaxation in a fixed cell, 5 runs (cell with vacuum, 4 steps): from 11 s (16 atoms, 81 k-points) to 39 s (40 atoms, 45 k-points) on 16 vCPUs (AMD EPYC), summing to 2.2 min.", "r²SCAN single point, 6 runs: from 19 s (20 atoms, 169 k-points, cell with vacuum) to 60 s (40 atoms, 91 k-points, cell with vacuum) on 16 vCPUs (AMD EPYC), summing to 3.6 min.", "r²SCAN single point, 4 runs: from 19 s (4 atoms, 3,211 k-points) to 91 s (4 atoms, 3,510 k-points) on 4 vCPUs, summing to 2.8 min.", "Together these used 2.3 vCPU-hours.", "These runs were for 5 cuts of its faces together."]}}